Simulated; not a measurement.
{"what": "The passage of one Li atom through monolayer 1H-MoS₂ with a 21.8° tilt boundary of pentagons and heptagons, with S–S bonds.", "series": ["Metals through monolayer 1H-MoS₂ with a 21.8° tilt boundary of pentagons and heptagons, with S–S bonds (the metal changes)", "Li through openings in monolayer 1H-MoS₂ (the opening changes)"], "method": "Plane-wave PAW DFT in our DFT code, with a smooth cutoff about 450 eV, Gaussian smearing of 0.01 eV, a dipole correction and a search for lower electronic states at each minimum and top. Structures, and every value that names no other method, are from r²SCAN+rVV10 on Γ alone, at its own lattice constant. The values of HSE06+rVV10, rev-vdW-DF2, RPBE are single points at those structures, and not their own minima or saddles. HSE06's rVV10 has our DFT code's own fitted damping. RPBE has no dispersion. Each value under energies includes the change that r²SCAN+rVV10 gave on a Γ-centred 3×3 k-mesh. The periodic cell is neutral, with one guest, and the sheet free-standing, with no substrate, metal film or field. Energies are static, with no zero-point or thermal terms, and with collinear spin and no spin–orbit coupling.", "search": "The learned potential PET-MAD-S 1.6 proposed the structures: it dropped the atom on up to ten spots of each face (or of one, where they're alike) and put it at 16 random places in the sheet, all within 2.6 Å of the defect's middle, and relaxed 6 ways through, of which 1 had its minima relaxed in DFT. The minima and tops given here were then relaxed in r²SCAN+rVV10, with every atom free and the cell fixed, the tops by a climbing elastic band. The atom was also dropped into the widest channel in r²SCAN+rVV10 itself. The path is the lowest over all those hops, which may be joined through copies by symmetry. Hops that looked far lower than the highest weren't climbed. No path was tried on which the atom stays behind in place of one of the sheet's, so a lower route may exist. The landings and the path were chosen on the coarser k-mesh. In choosing the deepest minimum, three more within 0.15 eV of the lowest were also compared on the finer one.", "lab_check": "The barriers are unchecked, as we found no measured one for a metal's passage through a known opening. Against related measurements, mostly on supported sheets or bulk crystals, r²SCAN+rVV10 missed two of our marks. Taking a top under the free atom's energy plus 0.3 eV as passable, it gave 4 of 5 reported outcomes (3 of them inferred with DFT's help), but not the only one that was blocked, Au at bilayer silica. For K on graphene it gave a binding 46% (0.46 eV) stronger, and a height just over 7% lower, than those on graphite, against marks of 25% and 7%. It met our marks on 6 bond lengths in graphene's holes (1.2% off on average; 4 are EXAFS fits of N-doped carbon powders) and on adatoms' sites and magnetism (5 of 6 right, but not Co's site).", "known_errors": "The search can miss a lower path or minimum. A second one, with other random starts and twice the effort, moved 5 of 58 random cases' barriers by over 0.1 eV: one down by 0.4 eV (53%), and four up by 8 to 14%. Another learned potential led DFT to a barrier over 0.1 eV lower in 2 of 27 (by 4 to 5%), and to such a deeper minimum in 1 of 28 (by 7% of its binding). Cells about twice as large moved 10 barriers by 0.05 eV on average (1.5% of their mean, but 45% of the smallest), and their binding energies by up to 7%, though the cases that depend most on the k-mesh weren't among them. In 4 cases VASP, on the same structures, differed by up to 0.02 eV in the barrier (at most 8%) and up to 0.13 eV in the binding energy (29% of that one).", "definitions": "A minimum counts if the guest has pulled none of the sheet's atoms from its place and lies within 3.4 Å of the defect's axis, or else only where no other was found. A landing is the lowest such one that an atom dropped from that side relaxed into, which can lie within the sheet, or at which the proposed paths stopped at over 2.1 Å from the middle on that side, if the way from there has the same top. A barrier is the path's top over that landing, so it leaves out the energy to get away again afterwards. The binding energy is the free atom's and the empty sheet's, less that of the deepest minimum that counts, which needn't lie on the path. A height is over the sheet's middle plane, as that lies about the atom. The solid metal is bcc Li.", "empty_sheet": {"cell": "Mo40S80", "unstrained_lattice_constant_A": 3.172, "faces_are_alike": true, "widest_straight_channel_radius_to_the_nuclei_A": 2.02, "cell_moment_muB": {"r²SCAN+rVV10": 0.0, "HSE06+rVV10": 0.0, "rev-vdW-DF2": 0.0, "RPBE": 0.0}, "highest_filled_and_lowest_empty_level_from_the_upper_vacuum_eV": {"r²SCAN+rVV10": [-5.43, -5.31], "HSE06+rVV10": [-5.77, -5.17]}, "about": "The cell holds two opposed boundaries, 10.5 Å apart, and its sides were relaxed before the guest came. The second has the other element's like bonds, and the levels can be its."}, "free_atom_moment_muB": {"r²SCAN+rVV10": 1.0, "HSE06+rVV10": 1.0, "rev-vdW-DF2": 1.0, "RPBE": 1.0}, "energies": {"barrier_from_above_eV": {"r²SCAN+rVV10": 1.15, "HSE06+rVV10": 1.18, "rev-vdW-DF2": 0.9, "RPBE": 0.95}, "binding_energy_eV": {"r²SCAN+rVV10": 3.04, "HSE06+rVV10": 3.19, "rev-vdW-DF2": 2.78, "RPBE": 2.48}, "top_over_the_free_atom_eV": {"r²SCAN+rVV10": -1.89, "HSE06+rVV10": -2.01, "rev-vdW-DF2": -1.88, "RPBE": -1.53}, "deepest_minimum_over_the_solid_metal_eV": {"r²SCAN+rVV10": -1.42}, "top_over_the_solid_metal_eV": {"r²SCAN+rVV10": -0.27}, "deepest_minimum_over_an_adatom_on_the_perfect_sheet_eV": {"r²SCAN+rVV10": -1.14, "HSE06+rVV10": -1.27, "rev-vdW-DF2": -1.06, "RPBE": -1.07}, "top_over_an_adatom_on_the_perfect_sheet_eV": {"r²SCAN+rVV10": 0.02, "HSE06+rVV10": -0.08, "rev-vdW-DF2": -0.15, "RPBE": -0.12}}, "agreement": {"barrier_from_above": "The 4 functionals span 0.28 eV (24% of r²SCAN+rVV10's value), and agree on the sign.", "binding_energy": "The 4 functionals span 0.71 eV (23% of r²SCAN+rVV10's value), and agree on the sign.", "top_over_the_free_atom": "The 4 functionals span 0.48 eV (25% of r²SCAN+rVV10's value), and agree on the sign."}, "rates": {"about": "log₁₀ of the passages a second of an atom at the upper landing, by Arrhenius's law with an assumed, and not calculated, attempt frequency of 10¹³ per second. It leaves out getting away on the far side, and the atom's leaving by easier ways.", "at_100_C": {"r²SCAN+rVV10": -2.5, "HSE06+rVV10": -2.9, "rev-vdW-DF2": 0.8, "RPBE": 0.2, "spread_in_decades": 3.8}, "at_400_C": {"r²SCAN+rVV10": 4.4, "HSE06+rVV10": 4.2, "rev-vdW-DF2": 6.3, "RPBE": 5.9, "spread_in_decades": 2.1}}, "landing_from_above": {"height_A": 3.07, "nearest_neighbours_A": {"S": [2.39, 2.39, 2.41], "Mo": [3.07]}, "guest_hirshfeld_moment_muB": 0.0, "guest_bader_charge_e": 0.91, "largest_move_of_a_sheet_atom_A": 0.09, "cell_moment_muB": {"r²SCAN+rVV10": 3.0, "HSE06+rVV10": 3.0, "rev-vdW-DF2": 2.77, "RPBE": 2.94}, "about_the_moments": "On the finer k-mesh r²SCAN+rVV10 gives the cell 1.0 μB, so these moments, and the splitting of any levels, come partly from the coarser one.", "highest_filled_and_lowest_empty_level_from_the_upper_vacuum_eV": {"r²SCAN+rVV10": [-5.21, -5.14], "HSE06+rVV10": [-5.51, -5.13]}}, "top_of_the_path": {"height_A": -0.5, "nearest_neighbours_A": {"S": [2.22, 2.22], "Mo": [2.48, 2.48, 2.54]}, "guest_hirshfeld_moment_muB": 0.0, "guest_bader_charge_e": 0.83, "largest_move_of_a_sheet_atom_A": 0.21, "cell_moment_muB": {"r²SCAN+rVV10": 3.0, "HSE06+rVV10": 3.0, "rev-vdW-DF2": 1.9, "RPBE": 2.09}, "about_the_moments": "On the finer k-mesh r²SCAN+rVV10 gives the cell 1.0 μB, so these moments, and the splitting of any levels, come partly from the coarser one.", "highest_filled_and_lowest_empty_level_from_the_upper_vacuum_eV": {"r²SCAN+rVV10": [-5.61, -5.52], "HSE06+rVV10": [-6.0, -5.48]}, "energy_of_bending_the_sheet_alone_eV": 0.57}, "path": {"about": "From above to below, in r²SCAN+rVV10, without the finer mesh. Energies count from the landing from above, and the images' include the smearing's entropy.", "steps": [{"minimum_eV": 0.0, "height_A": 3.07, "nearest_neighbours_A": {"S": [2.39, 2.39, 2.41], "Mo": [3.07]}}, {"hop": "climbed", "top_eV": 0.29, "images_height_A": [3.07, 3.24, 3.24, 3.03, 2.78], "images_eV": [0.0, 0.18, 0.29, 0.21, 0.1], "images_cell_moment_muB": [3.0, 3.0, 3.0, 3.0, 3.0]}, {"minimum_eV": 0.1, "height_A": 2.78, "nearest_neighbours_A": {"S": [2.42, 2.42, 2.57, 2.57]}}, {"hop": "climbed", "top_eV": 1.17, "images_height_A": [2.78, 2.06, 1.18, 0.51, -0.0, -0.5, -1.36, -2.06, -2.78], "images_eV": [0.1, 0.38, 0.91, 1.17, 1.09, 1.17, 0.81, 0.39, 0.1], "images_cell_moment_muB": [3.0, 3.0, 3.0, 3.0, 3.0, 3.0, 3.0, 3.0, 3.0], "its_dips_relaxed": [{"minimum_eV": 1.09, "height_A": -0.0, "nearest_neighbours_A": {"S": [2.33, 2.33, 2.33, 2.33], "Mo": [2.43, 2.43, 2.66]}}]}, {"minimum_eV": 0.1, "height_A": -2.78, "nearest_neighbours_A": {"S": [2.42, 2.42, 2.57, 2.57]}}, {"hop": "a copy of another by symmetry", "top_eV": 0.29, "images_height_A": [-2.78, -3.03, -3.24, -3.24, -3.07], "images_eV": [0.1, 0.21, 0.29, 0.18, 0.0], "images_cell_moment_muB": [3.0, 3.0, 3.0, 3.0, 3.0]}, {"minimum_eV": 0.0, "height_A": -3.07, "nearest_neighbours_A": {"S": [2.39, 2.39, 2.41], "Mo": [3.07]}}], "crosses_this_far_from_the_axis_A": 0.6}, "structures": {"about": "Cartesian positions in Å, from r²SCAN+rVV10, of the guest and of 24 of the sheet's atoms about its way.", "cell": [[16.932, 0.0, 0.0], [0.0, 20.971, 0.0], [0.0, 0.0, 17.0]], "empty": ["Mo -0.55 2.23 0.00", "S -1.19 3.98 1.54", "S -1.19 3.98 -1.54", "S -1.87 1.04 1.67", "S -1.87 1.04 -1.67", "S 1.22 1.80 1.53", "S 1.22 1.80 -1.53", "Mo 2.41 3.28 0.00", "Mo -0.55 -2.23 0.00", "S 1.22 -1.80 1.53", "S 1.22 -1.80 -1.53", "S -1.87 -1.04 1.67", "S -1.87 -1.04 -1.67", "S -1.19 -3.98 1.54", "S -1.19 -3.98 -1.54", "S -4.79 0.00 1.56", "S -4.79 0.00 -1.56", "Mo 2.41 -3.28 0.00", "Mo -3.67 1.41 0.00", "Mo 1.90 0.00 0.00", "S 3.68 0.00 1.56", "S 3.68 0.00 -1.56", "Mo -3.67 -1.41 0.00", "S -4.27 -3.06 -1.59"], "landing_from_above": ["Li -0.47 -2.35 3.08", "Mo -0.56 2.31 0.01", "S -1.19 4.04 1.56", "S -1.19 4.02 -1.56", "S -1.82 1.10 1.67", "S -1.82 1.04 -1.63", "S 1.24 1.80 1.52", "S 1.24 1.79 -1.50", "Mo 2.42 3.30 0.01", "Mo -0.58 -2.31 0.01", "S 1.24 -1.77 1.52", "S 1.23 -1.77 -1.48", "S -1.84 -1.01 1.61", "S -1.83 -1.05 -1.63", "S -1.21 -4.06 1.57", "S -1.20 -4.04 -1.54", "S -4.75 0.00 1.58", "S -4.74 0.00 -1.57", "Mo 2.41 -3.30 0.01", "Mo -3.65 1.42 0.01", "Mo 1.98 0.03 0.02", "S 3.74 0.01 1.59", "S 3.72 0.01 -1.57", "Mo -3.66 -1.42 0.01", "S -4.28 -3.06 -1.59"], "top_of_the_path": ["Li -0.39 0.00 -0.56", "Mo -0.60 2.42 -0.07", "S -1.21 4.08 1.55", "S -1.21 4.15 -1.59", "S -1.80 1.07 1.53", "S -1.86 1.20 -1.71", "S 1.23 1.78 1.45", "S 1.26 1.79 -1.54", "Mo 2.42 3.30 -0.02", "Mo -0.61 -2.42 -0.07", "S 1.22 -1.78 1.44", "S 1.26 -1.78 -1.54", "S -1.80 -1.07 1.53", "S -1.87 -1.20 -1.71", "S -1.21 -4.08 1.55", "S -1.22 -4.15 -1.59", "S -4.71 0.00 1.54", "S -4.73 0.00 -1.62", "Mo 2.42 -3.30 -0.02", "Mo -3.65 1.43 -0.05", "Mo 2.09 0.00 -0.02", "S 3.78 0.00 1.59", "S 3.80 0.00 -1.62", "Mo -3.66 -1.44 -0.05", "S -4.28 -3.11 -1.61"]}, "run_times": ["relaxation with r²SCAN+rVV10 in our DFT code (3 atoms): 6 s on 8 vCPUs (AMD EPYC).", "starting structures, relaxed by the learned potential PET-MAD-S 1.6 (120 atoms): 83 s on 4 vCPUs (AMD EPYC).", "relaxation with r²SCAN+rVV10 in our DFT code (120 atoms): 51 s on 16 vCPUs (AMD EPYC).", "r²SCAN+rVV10 relaxations in our DFT code, with searches for lower electronic states, 9 runs (120 to 121 atoms): 254 to 838 s each on 16 vCPUs (AMD EPYC, Intel Xeon).", "a search for resting places and paths, by the learned potential PET-MAD-S 1.6 (121 atoms): 554 s on 8 vCPUs (AMD EPYC).", "r²SCAN+rVV10 climbing elastic band in our DFT code, with a search for lower electronic states at its top, 2 runs (121 atoms): 2,369 to 2,976 s each on 16 vCPUs (AMD EPYC, Intel Xeon).", "single points in our DFT code, with searches for lower electronic states, by r²SCAN+rVV10, rev-vdW-DF2, RPBE, 7 runs (1 to 121 atoms): 48 to 3,314 s each on 16 vCPUs (AMD EPYC, Intel Xeon 6975P-C).", "HSE06+rVV10 single point in our DFT code, started from r²SCAN+rVV10's, with searches for lower electronic states, 4 runs (1 to 121 atoms): 12 to 134 s each on one H200.", "single points in our DFT code, with searches for lower electronic states, by r²SCAN+rVV10 (120 atoms): 633 s on 16 vCPUs (AMD EPYC).", "r²SCAN+rVV10 relaxation of the solid metal in our DFT code (1 atoms): 15 s on 8 vCPUs (AMD EPYC)."]}